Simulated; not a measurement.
{"material": "amorphous Si₅₀Al₁₈Sr₁₈Ti₁₄ oxide", "family": "silicate glasses and oxynitrides", "design": {"base": "Si", "second": "Al", "second_percent": 18, "third": "Ti", "third_percent": 14, "fourth": "Sr", "fourth_percent": 18, "nitrogen": 0}, "nominal_atomic_percent": {"Al": 6.59, "O": 63.37, "Si": 18.32, "Sr": 6.59, "Ti": 5.13}, "method": "One cell of this glass, which learned potentials quenched from the melt and DFT then relaxed. One cell's values scatter about the glass's. Springs kept the hot anions from pairing. So fast a quench leaves more disorder than a real glass has, and the composition may really crystallise or unmix. VASP then calculated the cells in r²SCAN+rVV10 at one k-point, without spin. A cell counts as relaxed if no force is over 0.15 eV/Å. A learned potential proposes how the ions follow a strain or a field, and directions in which it slides are pinned. That can leave one cell's modulus a fifth too high. The moduli are Voigt's averages, an upper bound. Neighbours are counted within 1.32 times the cation's usual distance to its three nearest anions, and their means are over the cations. The mean bond length averages each kind of bond's median. The formation energy is from the elements' crystals and molecules, whose runs had their own cutoff and k-meshes, with no correction. The electrons' responses are plain r²SCAN's. The spectrum is of independent electrons on a finer mesh, with the empty bands raised by HSE06's shift. Tauc's line is fitted where α is 30,000 to 200,000 per cm, and no gap is given where it ends well below the cells' lowest transitions. The index is at 633 nm, from ε∞ in a finite field, with that spectrum's dispersion.", "check_against_measurements": {"summary": "Against measurements on dense films and bulk glasses of oxides and oxynitrides, this method's mean error, and its root-mean-square error in a change, were: density 1% low and 5% (45 cases); Young's modulus 18% low and 21% (29 cases); index 1% high and 3% (34 cases); dielectric constant κ 3% low and 37% (76 cases); Tauc gap 13% low and 23% (31 cases, and 1 with no value). Over amorphous materials of all sorts, they were 1% high and 2% for 50 bond lengths, and 1% high and 13% for 53 coordination numbers. No formation energy or thermal conductivity was compared.", "properties": {"density": {"bar": "met", "least_change_taken_as_resolved": "12%"}, "Young's modulus": {"bar": "missed, with an error in a change of 21% (23% among films), against a bar of 11% and 64% for predicting no change", "least_change_taken_as_resolved": "26%"}, "refractive index": {"bar": "missed, with an error in a change of 4.1% among films, against a bar of 3.5% and 19% for predicting no change", "least_change_taken_as_resolved": "7%"}, "dielectric constant κ": {"bar": "missed, with an error in a change of 37% (45% among films), against a bar of 15% and 90% for predicting no change", "least_change_taken_as_resolved": "45%"}, "Tauc gap": {"bar": "missed, with an error in a change of 23%, against a bar of 9% and 39% for predicting no change", "least_change_taken_as_resolved": "26%"}, "mean bond length": {"bar": "missed, with an error in a change of 2.7% among films, against a bar of 2% and 22% for predicting no change", "least_change_taken_as_resolved": "4%"}, "mean coordination number": {"bar": "missed, with an error in a change of 13% (15% among films), against a bar of 10% and 69% for predicting no change", "least_change_taken_as_resolved": "17%"}}}, "atoms_in_the_cell": {"Al": 8, "O": 64, "Si": 18, "Sr": 6, "Ti": 5}, "density_g_per_cm3": 3.048, "youngs_modulus_gpa": 77.314, "mean_coordination": 4.703, "mean_bond_length_angstrom": 1.952, "formation_energy_ev_per_atom": -3.141, "static_dielectric_constant": 7.977, "refractive_index": 1.66, "tauc_gap_ev": 4.434, "bulk_modulus_gpa": 59.903, "shear_modulus_gpa": 30.086, "electronic_dielectric_constant": 2.7, "hse06_gap_between_levels_at_gamma_ev": 4.684, "failures": [], "structure_from_the_learned_potential": {"cubic_cell_side_angstrom": 11.217, "positions_angstrom": {"Al": [[2.527, 7.214, 4.644], [1.056, 8.397, 7.296], [3.411, 5.4, 0.084], [0.671, 10.782, 9.39], [7.487, 1.187, 10.611], [5.164, 5.7, 7.097], [2.68, 2.695, 4.359], [9.221, 1.388, 8.228]], "O": [[9.159, 4.13, 0.365], [6.448, 8.185, 10.076], [10.456, 2.473, 2.065], [2.318, 3.158, 8.292], [5.948, 6.894, 6.045], [4.546, 2.042, 6.548], [3.899, 1.31, 0.756], [0.742, 4.873, 7.433], [4.268, 8.292, 8.588], [4.271, 6.893, 10.847], [1.816, 9.437, 8.596], [6.364, 2.522, 4.676], [2.067, 10.698, 2.264], [11.114, 7.271, 7.948], [0.359, 4.837, 1.652], [4.117, 9.918, 3.774], [8.705, 8.572, 0.003], [8.813, 1.379, 0.55], [9.271, 5.223, 8.016], [4.143, 3.822, 4.561], [6.252, 2.293, 11.153], [3.924, 10.763, 7.619], [5.671, 6.058, 8.74], [4.17, 3.882, 10.947], [4.189, 6.987, 4.08], [7.959, 10.343, 4.919], [6.253, 5.661, 3.63], [8.439, 0.721, 6.835], [3.673, 5.626, 1.842], [3.476, 5.196, 6.965], [10.57, 0.774, 9.175], [6.716, 8.268, 3.941], [1.772, 5.541, 10.755], [11.049, 8.497, 1.377], [6.601, 0.532, 3.001], [1.963, 3.14, 5.859], [8.794, 10.043, 2.35], [0.091, 3.516, 10.001], [3.809, 1.396, 9.494], [11.088, 9.403, 6.432], [10.962, 9.529, 10.291], [10.49, 6.737, 10.724], [10.225, 5.956, 5.811], [3.433, 1.154, 4.119], [1.811, 7.908, 3.131], [1.514, 5.746, 4.667], [7.249, 10.7, 10.401], [10.499, 0.306, 5.143], [6.395, 9.268, 1.264], [10.646, 4.236, 3.994], [3.694, 10.204, 10.321], [1.578, 0.405, 10.734], [6.059, 4.24, 6.559], [2.233, 7.952, 6.149], [7.832, 2.988, 2.395], [7.973, 2.077, 9.175], [1.794, 10.657, 4.936], [5.094, 3.294, 2.081], [10.278, 2.636, 7.467], [1.636, 2.973, 3.033], [10.946, 9.394, 3.83], [10.582, 6.914, 3.516], [8.62, 1.668, 4.373], [1.522, 0.774, 8.089]], "Si": [[2.191, 4.23, 7.036], [7.279, 1.912, 3.453], [5.245, 3.184, 5.648], [10.639, 5.832, 7.477], [2.841, 10.914, 3.644], [0.234, 3.608, 2.67], [9.03, 2.814, 1.255], [8.892, 0.381, 5.338], [11.164, 5.705, 4.473], [5.163, 7.349, 9.588], [0.252, 8.162, 2.888], [10.3, 8.299, 11.102], [4.835, 2.678, 0.565], [3.191, 0.529, 10.746], [7.226, 9.238, 11.054], [3.465, 9.679, 8.741], [5.782, 7.037, 4.442], [0.274, 10.256, 5.13]], "Sr": [[11.002, 0.005, 1.384], [8.928, 8.151, 5.265], [8.705, 3.774, 5.936], [3.807, 8.619, 1.704], [7.667, 4.463, 9.713], [5.338, 11.03, 5.498]], "Ti": [[0.094, 5.09, 11.069], [3.209, 1.417, 7.842], [0.438, 2.45, 8.624], [7.227, 9.934, 2.866], [4.74, 4.813, 2.975]]}}, "structure_relaxed_by_dft": {"cubic_cell_side_angstrom": 11.1, "positions_angstrom": {"Al": [[2.522, 7.115, 4.619], [1.055, 8.304, 7.231], [3.307, 5.344, 0.094], [0.65, 10.67, 9.268], [7.382, 1.178, 10.452], [5.125, 5.665, 7.021], [2.668, 2.642, 4.339], [9.1, 1.402, 8.099]], "O": [[9.113, 4.13, 0.316], [6.394, 8.07, 9.944], [10.373, 2.442, 1.998], [2.367, 3.148, 8.253], [5.969, 6.85, 5.999], [4.559, 1.99, 6.493], [3.836, 1.295, 0.82], [0.713, 4.777, 7.441], [4.215, 8.165, 8.474], [4.2, 6.818, 10.756], [1.797, 9.335, 8.524], [6.351, 2.557, 4.61], [2.106, 10.561, 2.205], [10.986, 7.197, 7.874], [0.371, 4.828, 1.643], [4.135, 9.764, 3.741], [8.593, 8.491, 0.022], [8.73, 1.375, 0.471], [9.124, 5.158, 8.019], [4.09, 3.795, 4.555], [6.172, 2.276, 11.042], [3.915, 10.649, 7.572], [5.603, 5.946, 8.672], [4.092, 3.845, 10.839], [4.177, 6.843, 4.072], [7.893, 10.234, 4.834], [6.235, 5.571, 3.586], [8.288, 0.801, 6.689], [3.553, 5.589, 1.844], [3.436, 5.201, 6.883], [10.43, 0.744, 9.015], [6.694, 8.176, 3.872], [1.702, 5.49, 10.571], [10.932, 8.357, 1.351], [6.482, 0.558, 2.921], [1.936, 3.077, 5.841], [8.693, 10.023, 2.258], [0.109, 3.385, 9.941], [3.803, 1.365, 9.448], [10.977, 9.309, 6.362], [10.837, 9.418, 10.162], [10.315, 6.635, 10.562], [10.075, 5.847, 5.802], [3.476, 1.139, 4.067], [1.802, 7.796, 3.121], [1.492, 5.664, 4.699], [7.13, 10.587, 10.222], [10.422, 0.358, 5.108], [6.281, 9.179, 1.234], [10.524, 4.16, 3.962], [3.664, 10.056, 10.263], [1.542, 0.398, 10.62], [6.014, 4.209, 6.513], [2.262, 7.897, 6.106], [7.741, 3.017, 2.29], [7.835, 2.084, 9.024], [1.818, 10.565, 4.878], [5.04, 3.279, 2.095], [10.16, 2.634, 7.349], [1.652, 2.939, 2.999], [10.838, 9.337, 3.762], [10.446, 6.85, 3.544], [8.559, 1.657, 4.205], [1.526, 0.778, 7.993]], "Si": [[2.18, 4.203, 6.99], [7.185, 1.934, 3.342], [5.218, 3.151, 5.595], [10.491, 5.745, 7.463], [2.879, 10.785, 3.592], [0.249, 3.572, 2.636], [8.958, 2.801, 1.189], [8.806, 0.414, 5.219], [11.025, 5.622, 4.472], [5.097, 7.244, 9.497], [0.246, 8.064, 2.867], [10.174, 8.191, 10.968], [4.763, 2.656, 0.589], [3.152, 0.503, 10.689], [7.126, 9.146, 10.923], [3.438, 9.56, 8.672], [5.78, 6.952, 4.388], [0.295, 10.175, 5.067]], "Sr": [[10.867, 11.092, 1.347], [8.816, 8.065, 5.339], [8.551, 3.721, 5.875], [3.749, 8.521, 1.631], [7.469, 4.425, 9.645], [5.328, 10.844, 5.512]], "Ti": [[0.031, 5.006, 10.939], [3.221, 1.421, 7.789], [0.455, 2.445, 8.491], [7.136, 9.857, 2.812], [4.655, 4.801, 2.972]]}}, "run_times": ["melt and quench on the learned potential PET-MAD-S 1.6 (with VASP's single points, to correct its pressure), 6 runs (96 to 101 atoms): 6,703 to 8,510 s each on 4 vCPUs (AMD EPYC).", "r²SCAN+rVV10 relaxation in VASP, 6 runs (96 to 101 atoms): 393 to 2,791 s each on 16 vCPUs (AMD EPYC, Intel Xeon).", "r²SCAN response to a field in VASP, 3 runs (96 to 101 atoms): 791 to 2,065 s each on 16 vCPUs (AMD EPYC, Intel Xeon).", "r²SCAN+rVV10 force constants in VASP, 3 runs (96 to 101 atoms): 627 to 715 s each on 16 vCPUs (AMD EPYC, Intel Xeon).", "r²SCAN+rVV10 elastic constants in VASP, 5 runs (96 to 101 atoms): 787 to 1,897 s each on 16 vCPUs (AMD EPYC, Intel Xeon).", "HSE06 levels in VASP, 3 runs (96 to 101 atoms): 140 to 168 s each on 16 vCPUs (AMD EPYC).", "r²SCAN optical spectrum in VASP, 3 runs (96 to 101 atoms): 489 to 800 s each on 16 vCPUs (AMD EPYC)."]}